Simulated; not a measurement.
{"formula": "SrYBS4", "space_group": "P2_1/m", "property": "dielectric response", "method": {"name": "r²SCAN perturbation theory, at 0 K", "program": "dft", "known_error": "In our tests against measurements, in r²SCAN, electronic permittivities of main-group and closed-shell compounds were typically 4% too high (65 crystals)."}, "notes": ["The indices and the reflectance, at normal incidence, hold well below the gap and above the vibrations, and the polarisability is by Clausius and Mossotti's relation. A single permittivity is a mean over directions, and the single index and the reflectance follow from the mean electronic permittivity. The principal indices are listed lowest first, and the birefringence is their spread.", "Tensors have x along a and y in the plane of a and b, and a Born tensor is that of the atom at its site's listed position, with a row for each direction of the field. An element's sites are numbered in the structure's order.", "The listed frequencies are harmonic, at Γ and transverse, with each degenerate set given once, and a negative one is imaginary. Stability away from Γ wasn't calculated.", "The remaining notes are on the crystal's structure and ground state.", "The gap in r²SCAN is typically 20 to 30% too narrow, by our tests."], "values": {"static_permittivity": null, "electronic_permittivity": 5.36, "ionic_permittivity": null, "refractive_index": 2.31, "principal_refractive_indices": [2.244, 2.333, 2.365], "birefringence": 0.121, "reflectance_below_the_gap": 0.157, "electronic_polarisability_Å3_per_formula_unit": 20.8, "static_permittivity_tensor": null, "electronic_permittivity_tensor": [[5.56, 0, -0.12], [0, 5.44, 0], [-0.12, 0, 5.06]], "born_charges_e": [{"site": "Sr", "mean": 2.81, "tensor": [[2.43, 0, -0.07], [0, 2.51, 0], [-0.21, 0, 3.49]]}, {"site": "Y", "mean": 3.56, "tensor": [[4.26, 0, -0.21], [0, 3.65, 0], [0.02, 0, 2.79]]}, {"site": "B", "mean": 1.6, "tensor": [[1.9, 0, -0.06], [0, 1.4, 0], [-0.28, 0, 1.49]]}, {"site": "S1", "mean": -2.11, "tensor": [[-2.26, 0, -0.25], [0, -1.93, 0], [-0.28, 0, -2.12]]}, {"site": "S2", "mean": -2.09, "tensor": [[-2.53, 0, 0.39], [0, -1.5, 0], [0.48, 0, -2.23]]}, {"site": "S3", "mean": -1.89, "tensor": [[-1.9, -0.1, 0.1], [-0.2, -2.06, -0.12], [0.13, -0.09, -1.71]]}], "infrared_active_frequencies_cm-1": [-80, 80, 90, 142, 151, 178, 202, 203, 215, 223, 256, 286, 311, 346, 401, 585, 644, 647], "permittivity_that_each_adds": null, "other_optical_frequencies_cm-1": [52, 79, 101, 109, 126, 135, 136, 158, 182, 190, 191, 225, 254, 260, 274, 320, 331, 401, 572, 643, 648], "highest_polar_longitudinal_frequency_cm-1": 666}, "structure": {"cell": {"a": 6.157, "b": 6.293, "c": 7.953, "beta": 107.5}, "sites": [["Sr", "2e", 0.2203, 0.25, 0.4291], ["Y", "2e", 0.2706, 0.25, 0.9469], ["B", "2e", 0.717, 0.25, 0.8108], ["S", "2e", 0.8934, 0.25, 0.0597], ["S", "2e", 0.9059, 0.25, 0.6511], ["S", "4f", 0.4839, 0.5089, 0.2354]], "relaxed_in": "r²SCAN", "starting_structure": "a calculated one from the Alexandria database"}, "ground_state": {"method": "r²SCAN", "program": "dft", "energy_above_hull_meV_per_atom": 35, "magnetic_order": "none"}, "notes_on_the_results": {"notes": ["The static permittivity is too unsure to count as a result. A vibration at Γ is imaginary, at 80i cm⁻¹, so in r²SCAN the crystal would distort, unless zero-point motion or heat holds it. The ions' response holds only at a minimum. Moving the atoms along the vibration at 80i cm⁻¹ would lower the space group to P2_1. From the electrons and the real vibrations alone, the static permittivity would be 9.90 along b, and from 11.5 to 12.5 in the plane of a and c, with a mean of 11.3.", "The lowest optical vibration's kinetic energy is 75% S and 24% Y, and the highest one's 86% B and 14% S.", "By site, the lowest vibration's kinetic energy is 63% S1, 24% Y and 10% S3.", "The structure's symmetry forbids piezoelectricity."]}, "run_times": {"this_property": ["r²SCAN DFPT Γ-point phonons, permittivity and Born charges with their ground state (14 atoms, 60 k-points, 480-point k-mesh for the field's response in a reduced basis): 11 min on 16 vCPUs (Intel Xeon)."]}}